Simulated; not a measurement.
{"material": "amorphous SiO₂/largely crystalline HfO₂ with an oxide layer of 75% Mg and 25% Ba", "family": "dipole layers between amorphous silica and largely crystalline hafnia", "design": {"dopant": "Mg", "codopant": "Ba", "share": 25}, "added_cations_1e14_per_cm2": {"Ba": 1.81, "Mg": 5.44}, "method": "Learned potentials made this structure. NEP89 quenched the two films, and PET-MAD relaxed them, and then, with every mass set to 25 u, melted the middle of the stack at 5000 K, held it at 3200 K for 4.5 ps, cooled it to 1400 K in 9 ps and then to 100 K, and relaxed it. r²SCAN at 500 eV (PAW, Γ point, dipole correction) then relaxed it for up to 12 steps, towards 0.12 eV/Å. Atoms tagged 0 stayed where the potentials put them, and those tagged 2 moved as one body. The undoped stacks' and crystalline oxides' values were calculated beforehand in the DFT code, with the same PAW files. A threshold shift is the vacuum step of a blank, which is the same stack with a layer of HfO₂, less this stack's.", "check_against_measurements": "This method missed its check: for six elements, differences between mean shifts were 0.32 V off, where 0.25 was allowed and predicting no change gives 0.44. That supports a large change's direction, and not its size. The other quantities are unchecked. No measured shift was compared for Ba.", "limits": "There is no silicon channel, gate metal or fixed charge, and the layer was put at the interface by hand. The potentials have no explicit long-range electrostatics. PET-MAD's energies favour large dipoles more than r²SCAN's do, so it probably exaggerates differences between layers. The slab's free faces can set its gap. The melt's height is fixed by an assumed volume for each oxide, which the added thickness mostly repeats.", "note": "This is one small glass. Its step scatters from glass to glass by 0.6 to 1.2 V, depending on the layer, so only the mean of many is a prediction. A state's shares are as the DFT code divides it among the atoms, and another division would give other shares.", "zero_of_the_shifts": "The blank only adds HfO₂ to HfO₂, which should shift nothing, yet its vacuum step lies 0.26 ± 0.05 V from that of the stack with no layer, for an unknown cause. So the zero of these shifts is unsure by about that much, and those from the blank were mostly more negative than the measured ones.", "threshold_shift_of_all_cells_V": {"mean": -0.705, "standard_error": 0.079, "cells": 128, "mean_from_the_stack_with_no_layer": -0.441}, "r2SCAN": {"vacuum_step_hafnia_less_silica_eV": -0.766, "slab_gap_eV": 4.36, "highest_filled_state_shares": {"O": 0.94, "Si": 0.05, "Hf": 0.0, "Mg": 0.02, "Ba": 0.0}, "lowest_empty_state_shares": {"O": 0.62, "Si": 0.14, "Hf": 0.16, "Mg": 0.05, "Ba": 0.02}, "threshold_shift_V": -1.237, "largest_force_left_eV_per_angstrom": 0.108, "dopants": {"Ba": {"effective_coordination_number": 7.03, "oxygen_bond_angstrom": 2.768, "share_of_its_oxygens_on_Si": 0.62, "share_of_its_oxygens_on_Hf": 0.69}, "Mg": {"effective_coordination_number": 4.13, "oxygen_bond_angstrom": 2.007, "share_of_its_oxygens_on_Si": 0.52, "share_of_its_oxygens_on_Hf": 0.62}}, "Si_O_Si_bridges": 42, "oxygens_on_one_Si": 13, "O_O_bonds": 0}, "structure_from_the_learned_potentials": {"cell_angstrom": [10.5, 10.5, 29.0], "elements": "O O Si O Si Si Si O O O O Si O O O O O O O Si O Si O Si O Si Si O O Si O Si O O O O O Si O O Si O Si Si O O Si O O O O Si Si O O O Si O Si O O O O O O O O Si O Si Si O Hf O O Hf O Hf O O Hf O Hf O O O O O Hf Hf O O Hf O O O O Hf O O Hf O O O O O O O Hf Hf O O O O Hf O Hf O Hf Hf O O Hf Hf Hf O O Hf O O Hf O Hf O O O O Hf O Hf O O O O O O Mg Mg O O Ba O Mg Mg Mg O Ba Mg O O", "tags": "0111000110110110100101010110110110111100010001011111101100011000100111012211111112222121122112112121121111221221212222211222112122222111221121211111111111111111", "positions_angstrom": [[1.367, 3.552, 9.192], [4.213, 6.752, 13.222], [6.083, 3.496, 10.227], [4.006, 4.028, 13.413], [2.68, 0.043, 7.397], [1.785, 3.06, 7.696], [7.221, 2.867, 6.081], [4.542, 9.422, 13.113], [8.777, 7.972, 10.527], [1.906, 1.447, 7.629], [6.12, 0.17, 11.377], [3.729, 8.136, 12.467], [5.672, 4.278, 8.784], [0.524, 6.592, 11.547], [7.977, 5.682, 13.587], [3.459, 10.0, 8.743], [3.965, 1.482, 12.649], [0.466, 3.497, 6.771], [2.461, 7.602, 8.723], [0.493, 0.774, 15.639], [6.526, 1.433, 5.68], [3.64, 5.473, 14.134], [8.234, 2.994, 7.433], [7.32, 0.449, 10.271], [9.153, 5.465, 6.703], [8.551, 4.376, 14.424], [7.606, 1.398, 14.487], [6.089, 9.77, 6.914], [8.864, 0.158, 10.756], [5.195, 0.379, 12.687], [8.081, 5.749, 9.022], [9.725, 9.218, 10.59], [0.254, 2.019, 11.59], [5.876, 3.805, 6.294], [2.204, 8.313, 12.972], [0.064, 7.318, 14.075], [7.179, 4.294, 10.987], [0.808, 3.383, 10.745], [10.291, 7.312, 8.016], [7.688, 7.738, 7.492], [4.943, 3.433, 7.605], [7.737, 0.754, 15.963], [8.811, 6.591, 7.824], [9.366, 3.856, 6.551], [3.839, 0.305, 6.25], [3.857, 8.241, 10.88], [5.399, 0.698, 6.646], [2.201, 3.524, 11.64], [9.469, 3.532, 13.276], [7.476, 2.991, 14.528], [2.03, 5.601, 14.323], [0.608, 6.049, 15.003], [10.097, 2.092, 13.074], [5.242, 8.067, 8.704], [7.029, 2.038, 9.871], [9.987, 4.264, 10.591], [3.756, 8.474, 9.275], [8.5, 3.417, 5.162], [6.584, 8.789, 8.081], [4.682, 3.155, 10.919], [4.359, 5.403, 15.567], [1.533, 9.385, 7.101], [3.312, 3.668, 7.394], [7.314, 9.8, 9.13], [6.167, 0.86, 13.903], [0.505, 9.265, 9.494], [5.182, 1.82, 7.836], [0.71, 7.726, 12.586], [8.827, 0.982, 13.435], [3.652, 3.038, 12.145], [1.046, 8.33, 8.28], [10.402, 9.141, 12.172], [8.474, 9.816, 22.304], [4.976, 0.751, 23.831], [8.675, 7.058, 16.53], [8.517, 0.776, 18.119], [1.493, 9.779, 20.169], [4.841, 6.197, 17.624], [4.993, 9.64, 20.147], [4.403, 2.2, 18.53], [10.199, 3.262, 19.584], [10.221, 5.683, 22.023], [1.469, 4.564, 22.308], [3.224, 0.428, 22.02], [3.222, 5.675, 22.013], [8.428, 3.019, 18.191], [10.224, 0.433, 22.012], [3.111, 7.314, 17.784], [8.371, 5.339, 17.757], [6.724, 7.151, 23.405], [1.472, 0.75, 23.832], [1.347, 7.308, 19.612], [3.228, 3.398, 19.653], [1.469, 3.192, 23.782], [4.992, 4.219, 20.262], [6.32, 4.766, 18.105], [4.968, 3.193, 23.786], [7.326, 6.865, 15.105], [3.221, 3.149, 21.826], [8.046, 6.858, 19.074], [6.747, 3.352, 19.623], [8.471, 6.003, 23.838], [8.452, 9.528, 20.209], [8.458, 4.309, 20.223], [10.311, 4.856, 18.165], [10.162, 1.392, 16.888], [10.222, 8.406, 21.825], [6.722, 8.404, 21.821], [6.911, 8.331, 19.684], [10.223, 7.153, 23.41], [4.973, 6.002, 23.827], [1.467, 4.52, 20.125], [10.224, 3.157, 21.824], [5.776, 7.506, 16.325], [3.224, 7.148, 23.401], [3.223, 8.401, 21.817], [10.224, 1.9, 23.406], [6.724, 0.432, 22.014], [6.724, 1.898, 23.41], [1.197, 0.427, 18.44], [6.784, 1.4, 19.154], [8.474, 0.75, 23.832], [1.473, 9.815, 22.303], [3.223, 1.898, 23.41], [1.558, 5.9, 18.312], [6.94, 9.632, 18.051], [8.472, 8.445, 23.778], [3.174, 8.416, 19.632], [4.972, 8.443, 23.775], [8.475, 3.192, 23.78], [4.972, 4.56, 22.307], [6.724, 5.679, 22.016], [8.473, 4.567, 22.31], [5.02, 0.148, 16.474], [1.913, 0.581, 16.4], [9.896, 1.278, 19.474], [1.475, 8.443, 23.776], [4.974, 9.814, 22.304], [1.625, 2.277, 19.038], [5.097, 0.328, 18.448], [1.475, 6.002, 23.834], [10.46, 9.791, 15.208], [6.718, 3.153, 21.829], [0.636, 1.666, 14.267], [3.149, 9.967, 18.343], [7.628, 8.732, 14.529], [8.437, 3.869, 9.482], [10.238, 8.599, 19.871], [7.643, 4.881, 15.881], [10.157, 9.535, 18.058], [5.103, 2.876, 15.949], [0.924, 6.773, 16.444], [10.087, 8.358, 16.517], [9.216, 9.487, 13.732], [9.121, 6.085, 10.884], [3.267, 4.774, 18.127], [3.171, 9.003, 15.75], [6.601, 9.552, 16.082], [5.084, 7.244, 19.324], [10.031, 4.887, 15.182]]}, "structure_after_r2SCAN": {"cell_angstrom": [10.5, 10.5, 29.0], "elements": "O O Si O Si Si Si O O O O Si O O O O O O O Si O Si O Si O Si Si O O Si O Si O O O O O Si O O Si O Si Si O O Si O O O O Si Si O O O Si O Si O O O O O O O O Si O Si Si O Hf O O Hf O Hf O O Hf O Hf O O O O O Hf Hf O O Hf O O O O Hf O O Hf O O O O O O O Hf Hf O O O O Hf O Hf O Hf Hf O O Hf Hf Hf O O Hf O O Hf O Hf O O O O Hf O Hf O O O O O O Mg Mg O O Ba O Mg Mg Mg O Ba Mg O O", "tags": "0111000110110110100101010110110110111100010001011111101100011000100111012211111112222121122112112121121111221221212222211222112122222111221121211111111111111111", "positions_angstrom": [[1.367, 3.552, 9.192], [4.315, 6.968, 13.149], [6.128, 3.516, 10.206], [4.082, 4.262, 13.379], [2.68, 0.043, 7.397], [1.785, 3.06, 7.696], [7.221, 2.867, 6.081], [4.658, 9.637, 13.102], [8.782, 8.061, 10.645], [1.906, 1.447, 7.629], [6.13, 0.294, 11.323], [3.825, 8.362, 12.454], [5.672, 4.278, 8.784], [0.665, 6.809, 11.541], [8.231, 6.04, 13.335], [3.459, 10.0, 8.743], [4.001, 1.664, 12.681], [0.466, 3.497, 6.771], [2.461, 7.602, 8.723], [0.669, 1.177, 15.502], [6.526, 1.433, 5.68], [3.723, 5.726, 14.075], [8.234, 2.994, 7.433], [7.336, 0.505, 10.217], [9.153, 5.465, 6.703], [8.693, 4.745, 14.282], [7.735, 1.762, 14.357], [6.089, 9.77, 6.914], [8.886, 0.244, 10.693], [5.276, 0.607, 12.654], [8.081, 5.749, 9.022], [9.743, 9.298, 10.58], [0.284, 2.219, 11.493], [5.876, 3.805, 6.294], [2.312, 8.58, 12.967], [0.16, 7.623, 14.022], [7.218, 4.275, 11.023], [0.881, 3.582, 10.737], [10.291, 7.312, 8.016], [7.688, 7.738, 7.492], [4.943, 3.433, 7.605], [7.885, 1.148, 15.835], [8.811, 6.591, 7.824], [9.366, 3.856, 6.551], [3.839, 0.305, 6.25], [3.9, 8.382, 10.872], [5.399, 0.698, 6.646], [2.259, 3.721, 11.647], [9.67, 3.894, 13.198], [7.628, 3.359, 14.37], [2.115, 5.855, 14.269], [0.724, 6.378, 14.953], [10.222, 2.423, 12.995], [5.242, 8.067, 8.704], [7.054, 2.083, 9.803], [10.1, 4.516, 10.592], [3.756, 8.474, 9.275], [8.5, 3.417, 5.162], [6.584, 8.789, 8.081], [4.714, 3.233, 10.906], [4.474, 5.738, 15.485], [1.533, 9.385, 7.101], [3.312, 3.668, 7.394], [7.314, 9.8, 9.13], [6.312, 1.203, 13.758], [0.505, 9.265, 9.494], [5.182, 1.82, 7.836], [0.832, 7.975, 12.544], [8.968, 1.338, 13.337], [3.706, 3.22, 12.153], [1.046, 8.33, 8.28], [10.523, 9.368, 12.094], [8.691, 10.363, 22.11], [5.193, 1.299, 23.637], [8.817, 7.494, 16.271], [8.711, 1.179, 17.994], [1.698, 10.305, 19.99], [5.034, 6.646, 17.458], [5.204, 10.143, 19.968], [4.574, 2.643, 18.378], [10.397, 3.764, 19.398], [10.438, 6.231, 21.828], [1.686, 5.112, 22.114], [3.441, 0.975, 21.825], [3.439, 6.223, 21.819], [8.648, 3.527, 18.018], [10.441, 0.98, 21.817], [3.316, 7.774, 17.638], [8.577, 5.799, 17.526], [6.94, 7.699, 23.21], [1.688, 1.297, 23.638], [1.564, 7.816, 19.475], [3.442, 3.88, 19.479], [1.686, 3.74, 23.588], [5.208, 4.726, 20.065], [6.545, 5.257, 17.928], [5.185, 3.741, 23.592], [7.476, 7.281, 14.841], [3.438, 3.697, 21.632], [8.284, 7.361, 18.833], [6.97, 3.852, 19.444], [8.688, 6.551, 23.644], [8.654, 10.085, 19.977], [8.66, 4.83, 20.035], [10.51, 5.366, 18.024], [10.309, 1.815, 16.71], [10.439, 8.954, 21.631], [6.939, 8.952, 21.627], [7.136, 8.799, 19.502], [10.44, 7.701, 23.216], [5.19, 6.55, 23.633], [1.688, 5.031, 19.951], [10.441, 3.704, 21.63], [5.945, 7.895, 16.087], [3.441, 7.696, 23.207], [3.44, 8.949, 21.623], [10.441, 2.448, 23.212], [6.941, 0.98, 21.82], [6.941, 2.446, 23.215], [1.394, 0.936, 18.281], [6.975, 1.903, 18.916], [8.691, 1.298, 23.638], [1.69, 10.363, 22.109], [3.44, 2.446, 23.216], [1.768, 6.376, 18.207], [7.112, 10.06, 17.875], [8.689, 8.993, 23.584], [3.39, 8.911, 19.461], [5.189, 8.991, 23.581], [8.692, 3.739, 23.586], [5.189, 5.108, 22.113], [6.941, 6.227, 21.822], [8.69, 5.115, 22.116], [5.187, 0.561, 16.298], [2.093, 1.041, 16.255], [10.111, 1.776, 19.288], [1.692, 8.991, 23.582], [5.191, 10.362, 22.109], [1.812, 2.808, 18.821], [5.292, 0.787, 18.26], [1.692, 6.55, 23.639], [10.671, 10.183, 15.06], [6.935, 3.701, 21.635], [0.821, 2.049, 14.129], [3.348, 10.438, 18.173], [7.763, 9.155, 14.319], [8.533, 3.963, 9.582], [10.46, 9.104, 19.692], [7.719, 5.32, 15.644], [10.377, 9.988, 17.883], [5.334, 3.308, 15.856], [1.093, 7.175, 16.337], [10.262, 8.768, 16.379], [9.395, 9.873, 13.617], [9.149, 6.211, 11.111], [3.477, 5.251, 17.982], [3.29, 9.428, 15.626], [6.755, 9.934, 15.92], [5.314, 7.752, 19.128], [10.121, 5.233, 15.17]]}, "run_times": ["melt and quench of 2 cells with the learned potential PET-MAD, 64 runs (160 atoms): 1,922 to 4,741 s each on 4 vCPUs (AMD EPYC, Intel Xeon).", "r²SCAN relaxation, 128 runs (160 atoms): 96 to 1,049 s each on 16 vCPUs (AMD EPYC, Intel Xeon).", "HSE06 single point, 4 runs (160 atoms): 416 to 700 s each on 16 vCPUs (AMD EPYC, Intel Xeon)."]}